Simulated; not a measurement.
{"formula": "ZnFeIrO6", "space_group": "P-31c", "property": "band gap", "method": {"name": "HSE06, without phonons or spin–orbit coupling", "program": "dft", "known_error": "In our tests on 44 magnetic insulators of 3d metals, HSE06 missed the measured gap, mostly an edge of absorption, by 0.7 eV on average, and was usually too wide."}, "notes": ["Whether the gap is direct is judged in the zone of the magnetic cell, which is twice as large as the crystal's primitive cell and folds its bands.", "HSE06 with spin–orbit coupling isn't set up here for magnets.", "Spin–orbit coupling, which is left out, may change this gap.", "An atomic sphere holds only a third to three quarters of a 4d or 5d ion's spin.", "The remaining notes are on the crystal's structure and ground state.", "The ground state's band edges weren't searched for again with spin–orbit coupling, so its gap with that may be too wide. The ground state's two gaps alone don't show whether spin–orbit coupling has inverted the bands.", "The magnetic orders were compared without spin–orbit coupling, which is strong on Ir, and can change which is lowest.", "r²SCAN+U can choose the wrong magnetic order, or give one to a crystal that really has none."], "caution": "Some of these results are doubtful; see the notes after them.", "values": {"band_gap_eV": 1.22, "gap_type": "indirect", "least_direct_gap_eV": 1.42, "band_gap_with_spin_orbit_eV": null, "sizes_of_the_largest_moments_within_atomic_spheres_μB": {"Fe": 3.4, "Ir": 1.09, "O": 0.33}}, "structure": {"cell": {"a": 5.008, "c": 8.799}, "sites": [["Zn", "2b", 0, 0, 0], ["Fe", "2c", "1/3", "2/3", 0.25], ["Ir", "2d", "2/3", "1/3", 0.25], ["O", "12i", 0.0035, 0.3527, 0.6318]], "relaxed_in": "r²SCAN+U (U = 2.5 eV on Fe)", "starting_structure": "a calculated one from the Alexandria database"}, "ground_state": {"method": "r²SCAN+U", "program": "dft", "energy_above_hull_meV_per_atom": 120, "band_gap_eV": 0.27, "band_gap_with_spin_orbit_eV": 0.25, "magnetic_order": "antiferromagnetic", "kind_of_order_is_decided_in_this_method": false}, "notes_on_the_results": {"notes": ["HSE06 can hold up moments and open a false gap in a compound of a 4d or 5d metal that is really a metal, as many ruthenates and molybdates are.", "The remaining notes are on the crystal's structure and ground state.", "The magnetic order is undecided, since the states that were compared may fill their orbitals differently.", "In its magnetic order, a distortion strains the crystal by up to 1.7% and shifts atoms by up to 0.08 Å, which is averaged out in the structure that is given."]}, "run_times": {"this_property": ["HSE06 single point with band energies, 4 runs (36 atoms, 24 k-points, spin-polarised): from 1.7 min (bands at 9 k-points) to 3.1 min (bands at 15 k-points) on 16 vCPUs (AMD EPYC), summing to 8.8 min."]}}